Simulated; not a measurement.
{"formula": "ZnRu2O6", "space_group": "P321", "property": "electric field gradients and quadrupole couplings", "method": {"name": "r²SCAN", "program": "dft", "known_error": "In our tests on 74 crystals, none a known magnet or with a U, 83 quadrupole couplings lay typically 10% from the measured ones, but small ones can be far off, and in four salts with nearly degenerate d orbitals Fe's Mössbauer splittings were mostly 1.6 to 3 times too large."}, "notes": ["The gradients are for atoms at rest. Vzz is the tensor's principal value of largest size. A coupling is the size of eQVzz/h, for the isotope's tabulated quadrupole moment Q (Stone, IAEA, INDC(NDS)-0833, 2021). A site's number counts its element's sites in the structure's order.", "The gradients are those of the magnetic state, whose order, uneven filling of the orbitals or slight distortion can give a site a gradient or an asymmetry that the structure's symmetry forbids. Where it makes a site's atoms differ, the largest is given. An NQR line leaves out the hyperfine field of that order, which would split it.", "The remaining notes are on the crystal's structure and ground state.", "Without a U, r²SCAN can turn an insulating oxide or halide with moments into a metal.", "r²SCAN can give a metal moments that are too large, or that the real one lacks, and can choose the wrong order."], "caution": "Some of these results are doubtful; see the notes after them.", "values": {"sites": {"Zn1": {"Vzz_1e21_V_per_m2": 1.14, "asymmetry": 0.0, "Vzz_axis": "along c", "isotope": "67Zn", "quadrupole_coupling_size_MHz": 3.38, "highest_NQR_line_MHz": 1.01}, "Zn2": {"Vzz_1e21_V_per_m2": 1.05, "asymmetry": 0.0, "Vzz_axis": "along c", "isotope": "67Zn", "quadrupole_coupling_size_MHz": 3.09, "highest_NQR_line_MHz": 0.926}, "Ru1": {"Vzz_1e21_V_per_m2": -2.05, "asymmetry": 0.62, "isotope": "101Ru", "quadrupole_coupling_size_MHz": 22.8, "highest_NQR_line_MHz": 6.43}, "Ru2": {"Vzz_1e21_V_per_m2": -2.09, "asymmetry": 0.49, "isotope": "101Ru", "quadrupole_coupling_size_MHz": 23.2, "highest_NQR_line_MHz": 6.68}, "O1": {"Vzz_1e21_V_per_m2": 7.07, "asymmetry": 0.71, "isotope": "17O", "quadrupole_coupling_size_MHz": 4.37, "highest_NQR_line_MHz": 1.21}, "O2": {"Vzz_1e21_V_per_m2": 7.09, "asymmetry": 0.81, "isotope": "17O", "quadrupole_coupling_size_MHz": 4.39, "highest_NQR_line_MHz": 1.2}, "O3": {"Vzz_1e21_V_per_m2": 7.27, "asymmetry": 0.83, "isotope": "17O", "quadrupole_coupling_size_MHz": 4.5, "highest_NQR_line_MHz": 1.22}}}, "structure": {"cell": {"a": 8.578, "c": 4.321}, "sites": [["Zn", "1a", 0, 0, 0], ["Zn", "2d", "1/3", "2/3", 0.4996], ["Ru", "3e", 0.654, 0, 0], ["Ru", "3f", 0.3202, 0, 0.5], ["O", "6g", 0.1023, 0.5439, 0.7496], ["O", "6g", 0.1105, 0.8797, 0.7548], ["O", "6g", 0.2155, 0.7805, 0.254]], "relaxed_in": "r²SCAN", "starting_structure": "a calculated one from the Alexandria database"}, "ground_state": {"method": "r²SCAN", "program": "dft", "energy_above_hull_meV_per_atom": 45, "magnetic_order": "ferrimagnetic"}, "notes_on_the_results": {"notes": ["At Ru1, Ru2, O1, O2 and O3, a coarser mesh of k-points may change the gradient by up to a quarter, or by 0.04 × 10²¹ V/m² where it is small.", "Where the asymmetry is near 1, Vzz's sign and axis say little.", "The remaining notes are on the crystal's structure and ground state.", "The crystal lies 45 meV per atom above another structure of this formula, one built by analogy with a form of MgRu₂O₆, in space group P4_2/mnm.", "Its opposed Ru moments are equal, as in an antiferromagnet, and it counts as ferrimagnetic only because no symmetry relates their sites.", "The ground state leaves out spin–orbit coupling, which is strong on Ru, and can change or remove the moments, and with them the order and any gap."]}, "run_times": {"this_property": ["r²SCAN single point with electric field gradients, 2 runs (27 atoms, spin-polarised): 76 s (250 k-points) and 93 s (360 k-points) on 16 vCPUs (AMD EPYC)."]}}